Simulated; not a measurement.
{"formula": "C10H15N5O6PbS2", "space_group": "P-1", "property": "electric field gradients and quadrupole couplings", "method": {"name": "r²SCAN+rVV10", "program": "dft", "known_error": "In our tests on 74 crystals, 83 quadrupole couplings of various elements lay typically 10% from the measured ones, and within 25% four times in five, though small ones can be far off."}, "notes": ["The gradients are for atoms at rest. Vzz is the tensor's principal value of largest size. A coupling is the size of eQVzz/h, for the isotope's tabulated quadrupole moment Q (Stone, IAEA, INDC(NDS)-0833, 2021). A site's number counts its element's sites in the structure's order.", "Spin–orbit coupling is left out, which can move the gradients at and beside Pb. In our tests it moved some heavy elements' by next to nothing, and Bi's in Bi₂Se₃ by over half.", "We haven't compared a gradient at Pb with measurement, so the known error doesn't cover it.", "Our tests had no ²H, and no ¹⁴N in a molecule. Where water or a CH₃, NH₃ or NH₄ group turns, a measured coupling is an average, and can be far smaller.", "The remaining notes are on the crystal's structure and ground state.", "In a crystal of molecules, the gap in r²SCAN+rVV10 was typically 35 to 45% narrower than by G₀W₀ in our tests."], "caution": "Some of these results are doubtful; see the notes after them.", "values": {"sites": {"Pb": {"Vzz_1e21_V_per_m2": -31.0, "asymmetry": 0.19}, "C1": {"Vzz_1e21_V_per_m2": -1.67, "asymmetry": 0.77}, "C2": {"Vzz_1e21_V_per_m2": 3.89, "asymmetry": 0.32}, "C3": {"Vzz_1e21_V_per_m2": -1.84, "asymmetry": 0.36}, "C4": {"Vzz_1e21_V_per_m2": -1.55, "asymmetry": 0.83}, "C5": {"Vzz_1e21_V_per_m2": 2.04, "asymmetry": 0.8}, "C6": {"Vzz_1e21_V_per_m2": -1.78, "asymmetry": 0.26}, "C7": {"Vzz_1e21_V_per_m2": 3.88, "asymmetry": 0.37}, "C8": {"Vzz_1e21_V_per_m2": 2.26, "asymmetry": 0.18}, "C9": {"Vzz_1e21_V_per_m2": 1.83, "asymmetry": 0.77}, "C10": {"Vzz_1e21_V_per_m2": 2.44, "asymmetry": 0.3}, "O1": {"Vzz_1e21_V_per_m2": -11.1, "asymmetry": 0.76, "isotope": "17O", "quadrupole_coupling_size_MHz": 6.84, "highest_NQR_line_MHz": 1.88}, "O2": {"Vzz_1e21_V_per_m2": -10.9, "asymmetry": 0.78, "isotope": "17O", "quadrupole_coupling_size_MHz": 6.75, "highest_NQR_line_MHz": 1.85}, "O3": {"Vzz_1e21_V_per_m2": -12.9, "asymmetry": 0.44, "isotope": "17O", "quadrupole_coupling_size_MHz": 8.01, "highest_NQR_line_MHz": 2.32}, "O4": {"Vzz_1e21_V_per_m2": -12.5, "asymmetry": 0.82, "isotope": "17O", "quadrupole_coupling_size_MHz": 7.76, "highest_NQR_line_MHz": 2.11}, "O5": {"Vzz_1e21_V_per_m2": -13.9, "asymmetry": 0.31, "isotope": "17O", "quadrupole_coupling_size_MHz": 8.59, "highest_NQR_line_MHz": 2.53}, "O6": {"Vzz_1e21_V_per_m2": -13.9, "asymmetry": 0.75, "isotope": "17O", "quadrupole_coupling_size_MHz": 8.61, "highest_NQR_line_MHz": 2.37}, "N1": {"Vzz_1e21_V_per_m2": -7.7, "asymmetry": 0.44, "Vzz_axis": "at 80° to the line to its nearest atom, an H", "isotope": "14N", "quadrupole_coupling_size_MHz": 3.81, "highest_NQR_line_MHz": 3.28}, "N2": {"Vzz_1e21_V_per_m2": 5.07, "asymmetry": 0.75, "Vzz_axis": "at 33° to its shortest bond (to C)", "isotope": "14N", "quadrupole_coupling_size_MHz": 2.51, "highest_NQR_line_MHz": 2.35}, "N3": {"Vzz_1e21_V_per_m2": 5.21, "asymmetry": 0.55, "Vzz_axis": "at 33° to its shortest bond (to C)", "isotope": "14N", "quadrupole_coupling_size_MHz": 2.58, "highest_NQR_line_MHz": 2.29}, "N4": {"Vzz_1e21_V_per_m2": -8.04, "asymmetry": 0.39, "Vzz_axis": "at 89° to the line to its nearest atom, an H", "isotope": "14N", "quadrupole_coupling_size_MHz": 3.97, "highest_NQR_line_MHz": 3.37}, "N5": {"Vzz_1e21_V_per_m2": -6.86, "asymmetry": 0.6, "Vzz_axis": "at 56° to the line to its nearest atom, an H", "isotope": "14N", "quadrupole_coupling_size_MHz": 3.39, "highest_NQR_line_MHz": 3.05}, "H1": {"Vzz_1e21_V_per_m2": 3.3, "asymmetry": 0.17, "isotope": "2H", "quadrupole_coupling_size_MHz": 0.228, "highest_NQR_line_MHz": 0.181}, "H2": {"Vzz_1e21_V_per_m2": 3.23, "asymmetry": 0.18, "isotope": "2H", "quadrupole_coupling_size_MHz": 0.223, "highest_NQR_line_MHz": 0.178}, "H3": {"Vzz_1e21_V_per_m2": 3.48, "asymmetry": 0.12, "isotope": "2H", "quadrupole_coupling_size_MHz": 0.24, "highest_NQR_line_MHz": 0.187}, "H4": {"Vzz_1e21_V_per_m2": 3.31, "asymmetry": 0.19, "isotope": "2H", "quadrupole_coupling_size_MHz": 0.228, "highest_NQR_line_MHz": 0.182}, "H5": {"Vzz_1e21_V_per_m2": 2.65, "asymmetry": 0.06, "isotope": "2H", "quadrupole_coupling_size_MHz": 0.183, "highest_NQR_line_MHz": 0.14}, "H6": {"Vzz_1e21_V_per_m2": 3.2, "asymmetry": 0.2, "isotope": "2H", "quadrupole_coupling_size_MHz": 0.221, "highest_NQR_line_MHz": 0.177}, "H7": {"Vzz_1e21_V_per_m2": 3.21, "asymmetry": 0.11, "isotope": "2H", "quadrupole_coupling_size_MHz": 0.222, "highest_NQR_line_MHz": 0.172}, "H8": {"Vzz_1e21_V_per_m2": 2.9, "asymmetry": 0.09, "isotope": "2H", "quadrupole_coupling_size_MHz": 0.2, "highest_NQR_line_MHz": 0.155}, "H9": {"Vzz_1e21_V_per_m2": 3.47, "asymmetry": 0.14, "isotope": "2H", "quadrupole_coupling_size_MHz": 0.24, "highest_NQR_line_MHz": 0.188}, "H10": {"Vzz_1e21_V_per_m2": 2.63, "asymmetry": 0.16, "isotope": "2H", "quadrupole_coupling_size_MHz": 0.181, "highest_NQR_line_MHz": 0.143}, "H11": {"Vzz_1e21_V_per_m2": 3.57, "asymmetry": 0.12, "isotope": "2H", "quadrupole_coupling_size_MHz": 0.247, "highest_NQR_line_MHz": 0.193}, "H12": {"Vzz_1e21_V_per_m2": 2.91, "asymmetry": 0.1, "isotope": "2H", "quadrupole_coupling_size_MHz": 0.201, "highest_NQR_line_MHz": 0.156}, "H13": {"Vzz_1e21_V_per_m2": 2.63, "asymmetry": 0.06, "isotope": "2H", "quadrupole_coupling_size_MHz": 0.182, "highest_NQR_line_MHz": 0.139}, "H14": {"Vzz_1e21_V_per_m2": 2.7, "asymmetry": 0.07, "isotope": "2H", "quadrupole_coupling_size_MHz": 0.187, "highest_NQR_line_MHz": 0.144}, "H15": {"Vzz_1e21_V_per_m2": 2.65, "asymmetry": 0.06, "isotope": "2H", "quadrupole_coupling_size_MHz": 0.183, "highest_NQR_line_MHz": 0.14}, "S1": {"Vzz_1e21_V_per_m2": 17.7, "asymmetry": 0.77, "isotope": "33S", "quadrupole_coupling_size_MHz": 29.7, "highest_NQR_line_MHz": 16.2}, "S2": {"Vzz_1e21_V_per_m2": 17.8, "asymmetry": 0.76, "isotope": "33S", "quadrupole_coupling_size_MHz": 29.9, "highest_NQR_line_MHz": 16.3}}}, "structure": {"cell": {"a": 8.902, "b": 9.696, "c": 10.596, "alpha": 76.69, "beta": 68.03, "gamma": 69.01}, "sites": [["Pb", "2i", 0.0399, 0.2298, 0.4226], ["C", "2i", 0.1468, 0.2392, 0.7099], ["C", "2i", 0.1675, 0.0958, 0.1269], ["C", "2i", 0.2346, 0.4014, 0.5342], ["C", "2i", 0.2566, 0.4799, 0.1813], ["C", "2i", 0.2565, 0.4531, 0.6335], ["C", "2i", 0.2678, 0.4628, 0.3917], ["C", "2i", 0.2904, 0.8991, 0.5139], ["C", "2i", 0.2827, 0.9906, 0.2072], ["C", "2i", 0.3475, 0.5692, 0.3302], ["C", "2i", 0.4038, 0.9652, 0.385], ["O", "2i", 0.0739, 0.2197, 0.1723], ["O", "2i", 0.1343, 0.9755, 0.5571], ["O", "2i", 0.1678, 0.0536, 0.0245], ["O", "2i", 0.2503, 0.6714, 0.8371], ["O", "2i", 0.3576, 0.7761, 0.5687], ["O", "2i", 0.4236, 0.8326, 0.8832], ["N", "2i", 0.0826, 0.1286, 0.7801], ["N", "2i", 0.1724, 0.2812, 0.5774], ["N", "2i", 0.2151, 0.4129, 0.308], ["N", "2i", 0.2229, 0.4559, 0.0775], ["N", "2i", 0.311, 0.0679, 0.2957], ["H", "2i", 0.0869, 0.0541, 0.7242], ["H", "2i", 0.0833, 0.0959, 0.8781], ["H", "2i", 0.1272, 0.7125, 0.8554], ["H", "2i", 0.1628, 0.3789, 0.094], ["H", "2i", 0.22, 0.9072, 0.2697], ["H", "2i", 0.2528, 0.516, -0.0155], ["H", "2i", 0.2947, 0.7043, 0.7388], ["H", "2i", 0.3063, 0.5428, 0.6235], ["H", "2i", 0.3339, 0.9096, 0.938], ["H", "2i", 0.3879, 0.1318, 0.233], ["H", "2i", 0.3631, 0.772, 0.8723], ["H", "2i", 0.4033, 0.6202, 0.3744], ["H", "2i", 0.4029, 0.931, 0.1357], ["H", "2i", 0.4615, 0.0283, 0.4164], ["H", "2i", 0.507, 0.8746, 0.3315], ["S", "2i", 0.2016, 0.3463, 0.788], ["S", "2i", 0.3633, 0.6079, 0.1596]], "relaxed_in": "r²SCAN+rVV10", "starting_structure": "a measured one from the Crystallography Open Database"}, "ground_state": {"method": "r²SCAN+rVV10", "program": "dft", "energy_above_hull_meV_per_atom": 166, "magnetic_order": "none"}, "notes_on_the_results": {"notes": ["By Löwdin's projections, N1's p orbital along the axis of Vzz holds 1.66 electrons, and the two across it 1.28 each on average; N4's p orbital along the axis of Vzz holds 1.67 electrons, and the two across it 1.29 each on average; N5's p orbital along the axis of Vzz holds 1.56 electrons, and the two across it 1.23 each on average. These counts move charge from anions to cations, so they compare only between sites with like neighbours, and to about 0.03 electron. In our tests such counts followed large changes of a gradient, but not always those of about 10%.", "Where the asymmetry is near 1, Vzz's sign and axis say little.", "The remaining notes are on the crystal's structure and ground state.", "Its volume ends 5% smaller than in the measured structure from which it began. The calculation leaves out thermal and zero-point expansion."]}, "run_times": {"this_property": ["r²SCAN+rVV10 single point with electric field gradients (78 atoms, 60 k-points): 80 s on 16 vCPUs (Intel Xeon).", "r²SCAN+rVV10 single point (78 atoms, 60 k-points): 2.0 min on 16 vCPUs (Intel Xeon).", "Together these used 54 vCPU-minutes."]}}